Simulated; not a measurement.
{"formula": "Zr2Fe3Ru", "space_group": "P6_3/mmc", "property": "orbital make-up of the electronic states", "method": {"name": "r²SCAN, with Löwdin's projections of the states", "program": "our DFT code", "known_error": "In our tests on 61 crystals, our DFT code and VASP agreed within 0.05 eV on a centre and 1 point on a share nine times in ten, but another choice of orbitals often changes a share by 10 to 60% of itself, and typically moves a centre by 0.1 eV, or by 0.3 for an early metal's d and 0.7 for a metal's p."}, "notes": ["Our DFT code projects the states on free atoms' orbitals, made orthogonal by Löwdin's method, and our own script averages over energy, so counts and shares are approximate.", "A shell's centre is the mean energy of the middle 80% of its filled states, over all its element's atoms, and its marks are the means around their 10% and 90% points. Its count includes its share of the bonds, so a formally empty shell has one too.", "Energies are from the Fermi level, and states are counted down to −12 eV, or −17 for Zr 4d. A shell may have gaps between its marks, so its centre is a mean and needn't be a level. Weight in a distant band can pull a mark far out, and the centre too.", "Densities of states are of both spins, and are converged to about 5%, except beside narrow peaks and in dips. Those at the Fermi level are averaged over about 0.1 eV, so beside a steep edge they take in its tail.", "The rest of the states lies in shells that aren't named, such as most elements' outer s, or in no orbital, as between the atoms. Most metals' empty p shells aren't projected on, so their neighbours' counts and shares take in part of that weight.", "The remaining notes are on the crystal's structure and ground state.", "r²SCAN puts the magnetic metals Cr, Fe and Co too low in energy beside many of their compounds, so one that has been made can seem unstable, most of all where that element is among its competing phases.", "r²SCAN can give a metal moments that are too large, or that the real one lacks, and can choose the wrong order."], "structure": {"cell": {"a": 5.028, "c": 8.423}, "sites": [["Zr", "4f", "1/3", "2/3", 0.0617], ["Fe", "6h", 0.8302, 0.6604, 0.25], ["Ru", "2a", 0, 0, 0]], "relaxed_in": "r²SCAN", "starting_structure": "a calculated one from the Alexandria database"}, "values": {"filled_shells": {"Zr 4d": {"electrons_per_atom": 3.1, "centre_eV": -2.41, "lower_mark_eV": -4.6, "upper_mark_eV": -0.7}, "Fe 3d": {"electrons_per_atom": 6.7, "centre_eV": -2.78, "lower_mark_eV": -4.4, "upper_mark_eV": -1.0}, "Ru 4d": {"electrons_per_atom": 7.4, "centre_eV": -2.86, "lower_mark_eV": -4.6, "upper_mark_eV": -1.2}}, "states_at_the_fermi_level_per_eV_per_atom": 0.58, "mean_states_per_eV_per_atom_in_ranges_from_the_fermi_level": {"−1.5 to 0 eV": 0.9, "−0.3 to 0 eV": 0.48, "0 to 0.3 eV": 0.93, "0 to 1.5 eV": 1.14}, "shares_at_the_fermi_level_percent": {"Fe 3d": 46, "Zr 4d": 28, "Ru 4d": 15, "the rest": 11}, "states_at_the_fermi_level_per_eV_per_atom_of_its_element": {"Zr 4d": 0.49, "Fe 3d": 0.52, "Ru 4d": 0.52}}, "ground_state": {"method": "r²SCAN", "program": "our DFT code", "energy_above_hull_meV_per_atom": 80, "magnetic_order": "ferrimagnetic"}, "notes_on_the_results": {"notes": ["Within 1.5 eV of the Fermi level the density of states, per eV and atom and averaged over about 0.1 eV, is highest (1.80) at the lower end of that range. Within 1.5 eV of the Fermi level it is lowest (0.46) at −0.15 eV."]}, "run_times": {"this_property": ["Our DFT code, r²SCAN single point with density of states (12 atoms, 320 k-points, 1,800-point k-mesh for the density of states, spin-polarised): 25 s on 16 vCPUs (AMD EPYC)."]}}